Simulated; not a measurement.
{"step": "Ti(CH3)(Cp)* → Ti(CH3)* + (Cp)*", "abbreviations": {"Cp": "cyclopentadienyl, C5H5"}, "face": "Ti₅Si₃(0001)", "about": "Part of a network of reactions for the thermal atomic layer deposition of Ti5Si3 on itself. The slab was cut from the crystal at rev-vdW-DF2's lattice (a = 7.444, c = 5.105 Å), and is 7.7 Å thick, with its lowest 53% of atoms held and Si and Ti outermost. In rev-vdW-DF2 it had the lowest surface energy of 13 endings of 3 low-index faces that aren't polar, each in its smallest cell, at chemical potentials midway between those of the film's equilibria with its two neighbouring solids. It's a magnet in rev-vdW-DF2, with up to 0.3 μB on an atom, and the learned potentials that proposed its structures take no spin. In rev-vdW-DF2's tests of this slab with Cl, CO and an adatom, a finer k-mesh than the energies' moved an energy of adsorption by up to 0.005 eV (0.2%), and more held layers by 0.08 eV (3.8%), where the percentages are of those energies' mean size. The moments lie in the slab's held underside, and the calculated crystal has none. They vary by a few μB a cell with the method and the k-mesh, at little cost in energy. r²SCAN+rVV10 would make the clean slab a stronger magnet, and 10 meV an atom lower than without spin, but that state isn't used.", "method": "Plane-wave PAW DFT in our DFT code. rev-vdW-DF2 made the structures and vibrations, from starts that learned potentials proposed, and r²SCAN+rVV10, optB88-vdW and RPBE are single points on those structures. optB88-vdW is close kin to rev-vdW-DF2, so their agreement shows little, and RPBE has no dispersion, so it binds large fragments too weakly. A star marks what is adsorbed. Each fragment is alone in its cell on a clean face, where a film that grows is crowded and rough. Energies are electronic, with no zero-point energy unless they say so. The slab is Ti54Si36, with its lowest 48 atoms held, in a cell of 1.44 nm² by 25 Å, with a dipole correction. Its k-mesh is 2×2 shifted for structures and 3×3 shifted for energies, which are extrapolated from a Gaussian smearing of 0.2 eV. Each energy had a search for lower electronic states. rev-vdW-DF2's also tested for a magnet, and the other methods have spin only where it found one. Wavenumbers are with the slab held still, so by the reduced mass the stretch of a bond to one of its atoms is too low, by up to about half where that atom is much the lighter. Reactants and products are each at their lowest found, and apart, from runs that aren't among those timed here. Atoms count as bonded within 1.22 times the sum of their covalent radii plus 0.1 Å, and hollows of different stacking aren't told apart.", "search": "The learned potential PET-MAD began 32 scans, and refined the lowest, which it also tried at 24 other places. Another learned potential climbed from 32 copies of the lowest tops. DFT tried 3 of the lowest paths, and a lower one may exist. Moves between sites and conformers are taken to be faster than the step. One calculator jumped between all these structures, which is the likely cause of any warning on its trajectory's energy.", "known_errors": ["Against 15 barriers of small molecules on Ru, Rh, Ir and NiAl, derived from measurements (three are those of functionals that match molecular beams, one of them RPBE), the mean absolute error was 0.41 eV (46% of the mean size) in rev-vdW-DF2, 0.50 (55%) in r²SCAN+rVV10, 0.35 (39%) in optB88-vdW and 0.16 (18%) in RPBE. On average rev-vdW-DF2 put the 7 from the gas 0.56 eV (77%) too low, the 5 splittings on the surface 0.29 eV (31%) too low and the 3 recombinations 0.28 eV (22%) too high. In rev-vdW-DF2, 29 differences between them of over 0.2 eV (0.87 on average) were 58% off, and 86% had the right sign. So rev-vdW-DF2 missed our pass mark (0.2 eV and 25%, with differences under 50% off and 85% right in sign). RPBE met it. Trends between faces are barely tested. No measured case had a halogen, a precursor or a large ligand, or was on Mo or a silicide.", "In all 26 whole reactions that were checked against tabulated enthalpies (of metal halides, carbonyls and RuO₄), all four methods put the way from the gaseous precursor to the film too far uphill, by a mean 1.6 to 1.9 eV a molecule (47% to 57% of the mean size). Their spread doesn't show this error, and how it's shared among the steps is unknown.", "A random 162 steps were searched again on PET-MAD alone, about three times as hard and from another seed. In rev-vdW-DF2 its top was over 0.1 eV lower (about 14% of a typical barrier) in 24, and that much higher in 11. Only 10 of the lower ones were converged saddles that lead to the products, and those were at most 0.5 eV lower.", "As a test of the program alone, VASP made r²SCAN+rVV10 single points on the same structures for 1099 steps of smaller fragments without spin. Its barriers differed from our DFT code's by a mean 0.004 eV (0.6% of their mean size), and by at most 0.03."], "outcome": "The top is a saddle that was converged on DFT's forces, with a negative curvature along its mode. DFT relaxations from its two sides gave the structures before and after it. Those could stop at 0.05 eV/Å, so either may be a shelf and no true minimum.", "top_above_the_reactants_eV": {"rev-vdW-DF2": 0.69, "r²SCAN+rVV10": 0.83, "optB88-vdW": 0.8, "RPBE": 0.88, "range": "0.19 eV, 24% of their mean size (0.14 eV without RPBE)"}, "reaction_energy_eV": {"rev-vdW-DF2": 0.23, "r²SCAN+rVV10": 0.36, "optB88-vdW": 0.28, "RPBE": 0.15, "range": "0.21 eV, 82% of their mean size (0.13 eV without RPBE)", "signs": "agree"}, "rates": {"about": "By transition-state theory, at kT/h over the highest in free energy of the top and the two sides, with no tunnelling, diffusion or count of equivalent paths. Where two fragments meet, a constant is per site, and is to be multiplied by both coverages. The adsorbate's atoms vibrate harmonically on a rigid slab, with imaginary modes and those under 50 cm⁻¹ raised to that, which understates the entropy of what is loosely bound.", "°C": [200, 300, 400], "forward": {"rev-vdW-DF2_zero_point_change_to_the_top_eV": -0.02, "rev-vdW-DF2_prefactor_over_the_top_at_300_°C_per_s": "9.7e+12", "log10_rate_constant_per_s": {"rev-vdW-DF2": [5.8, 7.1, 8.0], "r²SCAN+rVV10": [4.4, 5.9, 7.0], "optB88-vdW": [4.7, 6.2, 7.2], "RPBE": [3.8, 5.4, 6.6], "range": [2.0, 1.7, 1.4], "range_without_RPBE": [1.4, 1.2, 1.0]}}, "backward": {"rev-vdW-DF2_zero_point_change_to_the_top_eV": -0.08, "rev-vdW-DF2_prefactor_over_the_top_at_300_°C_per_s": "1.8e+12", "log10_rate_constant_per_s": {"rev-vdW-DF2": [8.1, 8.9, 9.4], "r²SCAN+rVV10": [8.1, 8.9, 9.4], "optB88-vdW": [7.6, 8.4, 9.0], "RPBE": [5.2, 6.5, 7.4], "range": [2.9, 2.4, 2.0], "range_without_RPBE": [0.5, 0.5, 0.4]}}}, "in_rev-vdW-DF2": {"apart": {"Ti(CH3)(Cp)*": "Ti to 3 Si and 3 Ti; C to 1 Ti (×3); C to 3 Ti", "Ti(CH3)*": "Ti to 3 Si and 4 Ti; C to 1 Ti", "(Cp)*": "C to 2 Ti (×2); C to 1 Ti (×3)"}, "along_the_path": {"before": {"eV_against_the_top_on_the_structures_mesh": -0.17, "parting_Ti1–C14_Å": 2.56, "bonded": "Ti to 3 Si and 3 Ti; C to 1 Ti (×3); C to 2 Ti (×2)"}, "top": {"eV_against_the_top_on_the_structures_mesh": 0.0, "parting_Ti1–C14_Å": 2.65, "bonded": "Ti to 3 Si and 4 Ti; C to 1 Ti (×3); C to 3 Ti; C to 2 Ti; C to 1 Si and 2 Ti"}, "after": {"eV_against_the_top_on_the_structures_mesh": -0.28, "parting_Ti1–C14_Å": 3.82, "bonded": "Ti to 3 Si and 4 Ti; C to 1 Ti (×4); C to 2 Ti (×2)"}}, "at_the_top": {"bonds_to_the_slab_Å": {"Ti1–Ti(s)": [2.53, 2.84, 3.1, 3.4], "Ti1–Si(s)": [2.53, 2.65, 2.66], "C2–Ti(s)": [2.31], "C6–Ti(s)": [2.28, 2.56, 2.61], "C8–Ti(s)": [2.37, 2.54], "C10–Ti(s)": [2.31], "C12–Ti(s)": [2.35], "C14–Si(s)": [2.38], "C14–Ti(s)": [2.45, 2.62]}, "own_bonds_Å": {"Ti1–C2": 2.27, "C6–C8": 1.48, "C8–C10": 1.44, "C10–C12": 1.4, "Ti1–C14": 2.65, "C6–C14": 1.52, "C12–C14": 1.49}, "bader_charge_e": -0.71, "bader_charges_e": {"Ti1": 1.1, "C2": -0.54, "C6": -0.44, "C8": -0.29, "C10": -0.13, "C12": -0.16, "C14": -0.38}, "work_function_eV": {"clean": 4.54, "with_it": 3.91}, "d_band_centre_of_the_bonded_atoms_when_clean_eV": 0.99, "moment_of_the_cell_μB": {"clean": 2.07, "with_it": 1.56}, "largest_move_of_a_slab_atom_Å": 0.3, "wavenumbers_cm-1": "73 85 145 153 175 177 193 230 242 276 295 300 386 458 517 520 587 690 724 734 766 783 840 874 893 961 1018 1029 1062 1111 1186 1204 1268 1321 1336 1374 1398 2503 2774 2842 2962 2968 3027 3125 3143", "structure_Å": "Ti1 0.00 0.00 1.20; C2 -1.45 1.36 2.31; H3 -0.56 1.48 2.97; H4 -2.21 0.79 2.86; H5 -1.84 2.40 2.24; C6 -1.49 -3.51 1.54; H7 -0.59 -3.96 2.00; C8 -2.80 -4.13 1.84; H9 -2.91 -5.16 2.20; C10 -3.70 -3.08 2.24; H11 -4.73 -3.24 2.58; C12 -3.08 -1.84 2.06; H13 -3.53 -0.87 2.30; C14 -1.65 -2.01 1.69; H15 -0.93 -1.53 2.42; Ti(s) 0.31 0.03 -1.30; Ti(s) -1.86 1.83 0.08; Ti(s) 2.93 0.99 -0.20; Ti(s) -0.31 -2.73 -0.23; Si(s) -1.92 -0.71 -0.29; Si(s) 0.64 2.29 0.01; Si(s) 2.00 -1.39 0.16; Ti(s) -1.91 -5.34 -0.20; Ti(s) -3.44 -2.83 -0.04"}}, "doubts": ["Some of these results are doubtful; see the notes after them."], "notes_on_the_results": {"doubts": ["Ti(CH3)(Cp)* has no spin in r²SCAN+rVV10, which would make the slab a stronger magnet. Its energy includes rev-vdW-DF2's change with spin less the clean slab's, of -0.03 eV.", "Ti(CH3)(Cp)* had the program's warning on its electronic state: unconfirmed state.", "Ti(CH3)* has no spin in r²SCAN+rVV10, which would make the slab a stronger magnet. Its energy includes rev-vdW-DF2's change with spin less the clean slab's, of -0.05 eV.", "Ti(CH3)* had the program's warning on its electronic state: changed order, unconfirmed state.", "(Cp)* has no spin in r²SCAN+rVV10, which would make the slab a stronger magnet. Its energy includes rev-vdW-DF2's change with spin less the clean slab's, of -0.02 eV.", "(Cp)* had the program's warning on its electronic state: unconfirmed state.", "On a rigid slab the saddle has no imaginary mode, so its lowest one is left out of the rates.", "The top has no spin in r²SCAN+rVV10, which would make the slab a stronger magnet. Its energy includes rev-vdW-DF2's change with spin less the clean slab's, of -0.03 eV.", "The top had the program's warning on its electronic state: unconfirmed state."]}, "run_times": ["a search for a fragment's poses with the learned potential PET-MAD (105 atoms): 1,428 s on 16 vCPUs (Intel Xeon).", "a search for a step's saddles with the learned potential PET-MAD (105 atoms): 2,224 s on 16 vCPUs (AMD EPYC).", "rev-vdW-DF2 search for a saddle and its ends in our DFT code, with the learned potential PET-MAD choosing the steps, 2 runs (105 atoms): 3,655 to 5,498 s each on 16 vCPUs (AMD EPYC, Intel Xeon).", "rev-vdW-DF2 relaxation of a slab in our DFT code (90 atoms): 360 s on 16 vCPUs (AMD EPYC).", "rev-vdW-DF2 single point on a slab in our DFT code, with a search for lower electronic states, 4 runs (90 to 105 atoms): 38 to 9,352 s each on 16 vCPUs (AMD EPYC, Intel Xeon).", "r²SCAN+rVV10 single point on a slab in our DFT code, with a search for lower electronic states, 2 runs (90 to 105 atoms): 222 to 334 s each on 16 vCPUs (AMD EPYC, Intel Xeon).", "optB88-vdW single point on a slab in our DFT code, with a search for lower electronic states (90 atoms): 889 s on 16 vCPUs (AMD EPYC).", "RPBE single point on a slab in our DFT code, with a search for lower electronic states (90 atoms): 1,175 s on 16 vCPUs (AMD EPYC).", "searches for saddles and their ends with a learned potential, and not DFT (105 atoms): 25 s on one shared H100.", "rev-vdW-DF2 single point on a slab in our DFT code, with a search for lower electronic states (105 atoms): 2,363 s on 32 vCPUs (Intel Xeon).", "optB88-vdW single point on a slab in our DFT code, with a search for lower electronic states (105 atoms): 1,331 s on 32 vCPUs (Intel Xeon).", "RPBE single point on a slab in our DFT code, with a search for lower electronic states (105 atoms): 719 s on 32 vCPUs (Intel Xeon).", "rev-vdW-DF2 force constants of an adsorbate by finite differences in our DFT code, 3 runs (105 atoms): 1,920 to 4,288 s each on 16 vCPUs (AMD EPYC, Intel Xeon)."]}